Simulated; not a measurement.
{"formula": "SmTe", "space_group": "Fm-3m", "property": "the elastic constants, and the bulk, shear and Young's moduli", "method": {"name": "small strains, starting from the crystal as relaxed in r²SCAN+U (U = 5 eV on Sm)", "program": "our DFT code", "run_in": "r²SCAN+U", "as_run": ["Our DFT code strained the relaxed crystal, in r²SCAN+U."], "in_general": "The cell is strained slightly along each independent direction, its atoms are relaxed, and the elastic constants are read from the stresses, in the ground state's own method and magnetic order. The moduli are Hill's means for a dense polycrystal at 0 K. They say how a perfect crystal gives at first, and nothing of when it yields or breaks. Our DFT code, VASP or ABINIT gives the forces and stresses, and our own scripts fit the constants to them. Outside our DFT code they also relax the atoms, and they correct VASP's stress for its cutoff.", "caveats": ["Its ground states have the 4f electrons of Sm in the valence, without multiplets, so a moment is a spin moment alone. The real Sm²⁺ ion has no moment in its ground state, since its orbital moment cancels its spin. So the magnetic order here isn't real, though in our tests with r²SCAN+U it moved the gap by 0.5 eV."]}, "notes": ["Our DFT code strained the relaxed crystal, in r²SCAN+U."], "structure": {"cell": {"a": 6.65}, "sites": [["Sm", "4a", 0, 0, 0], ["Te", "4b", 0.5, 0.5, 0.5]], "relaxed_in": "r²SCAN+U (U = 5 eV on Sm)", "starting_structure": "a measured one from the Crystallography Open Database"}, "values": {"bulk_modulus_in_GPa": 36, "shear_modulus_in_GPa": 24, "Young's_modulus_in_GPa": 59}, "notes_on_the_results": {"notes": ["Elastic constants in GPa (atoms relaxed under strains of about 1%, averaged over magnetic domains): C₁₁ = 89.7, C₁₂ = 9.1, C₄₄ = 16.7.", "A polycrystal, by Hill's mean: bulk modulus 36.0 GPa, shear modulus 24.0 GPa, Young's modulus 58.8 GPa, Poisson's ratio 0.23."]}, "run_times": {"this_calculation": ["Our DFT code, r²SCAN+U relaxation in a fixed cell for the elastic constants, 5 runs (4 atoms, 108 k-points, spin-polarised, 1 step): 11 to 18 s each on 4 vCPUs (AMD EPYC), summing to 77 s."]}}